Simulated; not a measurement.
{"step": "AlH(iPr-amd)* → Al(iPr-amd)* + H*", "abbreviations": {"iPr-amd": "N,N'-diisopropylacetamidinate, C8H17N2"}, "face": "Co(0001)", "about": "Part of a network of reactions for the thermal atomic layer deposition of Co on itself. The slab was cut from the crystal at rev-vdW-DF2's lattice (a = 2.478, c = 4.003 Å), and is 6.0 Å thick, with its lowest 50% of atoms held. It's a magnet in rev-vdW-DF2, with up to 1.7 μB on an atom, and the learned potentials that proposed its structures take no spin. In rev-vdW-DF2's tests of this slab with Cl, CO and an adatom, a finer k-mesh than the energies' moved an energy of adsorption by up to 0.02 eV (1.2%), a wider cell (where the site was the same) by 0.01 eV (0.7%), and more held layers by 0.02 eV (0.9%), where the percentages are of those energies' mean size. r²SCAN+rVV10 makes the clean slab a stronger magnet than rev-vdW-DF2 does (1.80 μB an atom against 1.67), and can stand apart on it: counted from CH₄ and H₂, it puts a C atom 0.67 eV higher, against at most 0.13 on the pure metals without spin.", "method": "Plane-wave PAW DFT in our DFT code. rev-vdW-DF2 made the structures and vibrations, from starts that learned potentials proposed, and r²SCAN+rVV10, optB88-vdW and RPBE are single points on those structures. optB88-vdW is close kin to rev-vdW-DF2, so their agreement shows little, and RPBE has no dispersion, so it binds large fragments too weakly. A star marks what is adsorbed. Each fragment is alone in its cell on a clean face, where a film that grows is crowded and rough. Energies are electronic, with no zero-point energy unless they say so. The slab is Co100, with its lowest 50 atoms held, in a cell of 1.33 nm² by 25 Å, with a dipole correction. Its k-mesh is 2×2 shifted for structures and 2×2 shifted for energies, which are extrapolated from a Gaussian smearing of 0.2 eV. Each energy had a search for lower electronic states. rev-vdW-DF2's also tested for a magnet, and the other methods have spin only where it found one. Wavenumbers are with the slab held still, so by the reduced mass the stretch of a bond to one of its atoms is too low, by up to about half where that atom is much the lighter. Reactants and products are each at their lowest found, and apart, from runs that aren't among those timed here. Atoms count as bonded within 1.22 times the sum of their covalent radii plus 0.1 Å, and hollows of different stacking aren't told apart.", "search": "The learned potential PET-MAD began 18 scans and 40 guesses with the bonds half made, and refined the lowest, which it also tried at 24 other places. Another learned potential climbed from 32 copies of the lowest tops. DFT tried 2 of the lowest paths, and a lower one may exist. Moves between sites and conformers are taken to be faster than the step. One calculator jumped between all these structures, which is the likely cause of any warning on its trajectory's energy.", "known_errors": ["Against 15 barriers of small molecules on Ru, Rh, Ir and NiAl, derived from measurements (three are those of functionals that match molecular beams, one of them RPBE), the mean absolute error was 0.41 eV (46% of the mean size) in rev-vdW-DF2, 0.50 (55%) in r²SCAN+rVV10, 0.35 (39%) in optB88-vdW and 0.16 (18%) in RPBE. On average rev-vdW-DF2 put the 7 from the gas 0.56 eV (77%) too low, the 5 splittings on the surface 0.29 eV (31%) too low and the 3 recombinations 0.28 eV (22%) too high. In rev-vdW-DF2, 29 differences between them of over 0.2 eV (0.87 on average) were 58% off, and 86% had the right sign. So rev-vdW-DF2 missed our pass mark (0.2 eV and 25%, with differences under 50% off and 85% right in sign). RPBE met it. Trends between faces are barely tested. No measured case had a halogen, a precursor or a large ligand, or was on Mo or a silicide.", "In all 26 whole reactions that were checked against tabulated enthalpies (of metal halides, carbonyls and RuO₄), all four methods put the way from the gaseous precursor to the film too far uphill, by a mean 1.6 to 1.9 eV a molecule (47% to 57% of the mean size). Their spread doesn't show this error, and how it's shared among the steps is unknown.", "A random 162 steps were searched again on PET-MAD alone, about three times as hard and from another seed. In rev-vdW-DF2 its top was over 0.1 eV lower (about 14% of a typical barrier) in 24, and that much higher in 11. Only 10 of the lower ones were converged saddles that lead to the products, and those were at most 0.5 eV lower.", "As a test of the program alone, VASP made r²SCAN+rVV10 single points on the same structures for 1099 steps of smaller fragments without spin. Its barriers differed from our DFT code's by a mean 0.004 eV (0.6% of their mean size), and by at most 0.03."], "outcome": "The top is a saddle that was converged on DFT's forces, with a negative curvature along its mode. DFT relaxations from its two sides gave the structures before and after it. Those could stop at 0.05 eV/Å, so either may be a shelf and no true minimum.", "top_above_the_reactants_eV": {"rev-vdW-DF2": 0.39, "r²SCAN+rVV10": 0.52, "optB88-vdW": 0.5, "RPBE": 0.86, "range": "0.47 eV, 83% of their mean size (0.13 eV without RPBE)"}, "reaction_energy_eV": {"rev-vdW-DF2": -1.1, "r²SCAN+rVV10": -1.1, "optB88-vdW": -1.08, "RPBE": -2.02, "range": "0.94 eV, 71% of their mean size (0.02 eV without RPBE)", "signs": "agree"}, "rates": {"about": "By transition-state theory, at kT/h over the highest in free energy of the top and the two sides, with no tunnelling, diffusion or count of equivalent paths. Where two fragments meet, a constant is per site, and is to be multiplied by both coverages. The adsorbate's atoms vibrate harmonically on a rigid slab, with imaginary modes and those under 50 cm⁻¹ raised to that, which understates the entropy of what is loosely bound.", "°C": [200, 300, 400], "forward": {"rev-vdW-DF2_zero_point_change_to_the_top_eV": -0.09, "rev-vdW-DF2_prefactor_over_the_top_at_300_°C_per_s": "1.8e+12", "log10_rate_constant_per_s": {"rev-vdW-DF2": [9.0, 9.6, 10.0], "r²SCAN+rVV10": [7.6, 8.4, 9.0], "optB88-vdW": [7.8, 8.6, 9.2], "RPBE": [4.0, 5.5, 6.5], "range": [5.0, 4.1, 3.5], "range_without_RPBE": [1.4, 1.2, 1.0]}}, "backward": {"rev-vdW-DF2_zero_point_change_to_the_top_eV": -0.11, "rev-vdW-DF2_prefactor_over_the_top_at_300_°C_per_s": "4.5e+10", "log10_rate_constant_per_s": {"rev-vdW-DF2": [-4.1, -1.5, 0.3], "r²SCAN+rVV10": [-5.5, -2.7, -0.7], "optB88-vdW": [-5.0, -2.3, -0.3], "RPBE": [-18.9, -13.7, -10.1], "range": [14.8, 12.2, 10.4], "range_without_RPBE": [1.4, 1.2, 1.0]}}}, "in_rev-vdW-DF2": {"apart": {"AlH(iPr-amd)*": "Al to 3 Co; N to 2 Co", "Al(iPr-amd)*": "Al to 3 Co", "H*": "H to 3 Co"}, "along_the_path": {"before": {"eV_against_the_top_on_the_structures_mesh": 0.0, "parting_Al1–H29_Å": 1.76, "bonded": "Al to 3 Co; C to 1 Co; N to 1 Co (×2); H to 1 Co"}, "top": {"eV_against_the_top_on_the_structures_mesh": 0.0, "parting_Al1–H29_Å": 1.84, "bonded": "Al to 3 Co; C to 1 Co; N to 1 Co (×2); H to 1 Co"}, "after": {"eV_against_the_top_on_the_structures_mesh": -0.13, "parting_Al1–H29_Å": 2.47, "bonded": "Al to 3 Co; C to 1 Co; N to 1 Co (×2); H to 3 Co"}}, "at_the_top": {"bonds_to_the_slab_Å": {"Al1–Co(s)": [2.24, 2.48, 2.57], "C6–Co(s)": [2.06], "N7–Co(s)": [2.06], "N18–Co(s)": [2.1], "H29–Co(s)": [1.61]}, "own_bonds_Å": {"Al1–C6": 2.43, "C2–C6": 1.52, "Al1–N7": 1.92, "C6–N7": 1.49, "N7–C8": 1.49, "C8–C10": 1.53, "C8–C14": 1.53, "Al1–N18": 1.91, "C6–N18": 1.49, "N18–C19": 1.48, "C19–C21": 1.54, "C19–C25": 1.52, "Al1–H29": 1.84}, "bader_charge_e": 0.15, "bader_charges_e": {"Al1": 2.02, "C2": 0.02, "C6": 0.39, "N7": -1.25, "C8": 0.34, "C10": -0.0, "C14": 0.01, "N18": -1.25, "C19": 0.35, "C21": 0.02, "C25": 0.0}, "work_function_eV": {"clean": 5.22, "with_it": 3.77}, "d_band_centre_of_the_bonded_atoms_when_clean_eV": -1.39, "moment_of_the_cell_μB": {"clean": 165.6, "with_it": 163.33}, "largest_move_of_a_slab_atom_Å": 0.16, "wavenumbers_cm-1": "107i 63 70 80 94 104 114 134 158 176 192 205 219 243 252 262 282 298 302 331 342 364 405 417 425 482 485 551 583 632 666 727 752 843 860 890 896 922 923 951 980 1004 1067 1081 1085 1096 1116 1135 1146 1158 1276 1291 1303 1306 1321 1340 1344 1357 1358 1394 1402 1410 1418 1424 1429 1432 1434 1439 1443 1448 2754 2867 2881 2890 2902 2906 2926 2949 2952 2966 2990 2997 3000 3003 3007 3027 3043", "structure_Å": "Al1 0.00 0.00 1.93; C2 0.16 -3.65 2.96; H3 -0.76 -4.24 2.84; H4 0.99 -4.31 2.66; H5 0.29 -3.41 4.03; C6 0.11 -2.43 2.06; N7 1.23 -1.45 2.13; C8 2.23 -1.55 3.23; H9 1.67 -1.82 4.14; C10 3.33 -2.59 3.04; H11 2.95 -3.56 2.71; H12 4.06 -2.24 2.28; H13 3.88 -2.73 3.98; C14 2.85 -0.17 3.47; H15 3.35 0.19 2.55; H16 2.08 0.57 3.76; H17 3.60 -0.22 4.27; N18 -1.09 -1.55 2.14; C19 -2.14 -1.82 3.15; H20 -2.39 -2.90 3.12; C21 -1.64 -1.45 4.56; H22 -0.68 -1.91 4.82; H23 -2.38 -1.76 5.32; H24 -1.53 -0.36 4.63; C25 -3.40 -1.03 2.88; H26 -3.20 0.04 2.74; H27 -4.12 -1.15 3.70; H28 -3.94 -1.41 1.97; H29 0.52 1.72 1.53; Co(s) -1.23 -1.12 0.09; Co(s) 1.44 -1.11 0.12; Co(s) 0.11 1.22 0.05; Co(s) 0.11 -3.17 0.14"}}, "notes": ["Whatever has over nine atoms other than H is in a wider cell than the rest. Each energy is taken against its own cell's clean slab."], "run_times": ["a search for a fragment's poses with the learned potential PET-MAD (129 atoms): 2,098 s on 16 vCPUs (Intel Xeon).", "a search for a step's saddles with the learned potential PET-MAD (129 atoms): 1,890 s on 16 vCPUs (AMD EPYC).", "rev-vdW-DF2 search for a saddle and its ends in our DFT code, with the learned potential PET-MAD choosing the steps, 2 runs (129 atoms): 969 to 3,534 s each on 16 vCPUs (Intel Xeon).", "rev-vdW-DF2 relaxation of a slab in our DFT code (100 atoms): 225 s on 16 vCPUs (AMD EPYC).", "rev-vdW-DF2 single point on a slab in our DFT code, with a search for lower electronic states, 3 runs (100 to 129 atoms): 552 to 1,104 s each on 16 vCPUs (Intel Xeon).", "r²SCAN+rVV10 single point on a slab in our DFT code, with a search for lower electronic states, 2 runs (100 to 129 atoms): 836 to 941 s each on 16 vCPUs (AMD EPYC, Intel Xeon).", "optB88-vdW single point on a slab in our DFT code, with a search for lower electronic states, 2 runs (100 to 129 atoms): 289 to 421 s each on 16 vCPUs (AMD EPYC).", "RPBE single point on a slab in our DFT code, with a search for lower electronic states, 2 runs (100 to 129 atoms): 297 to 464 s each on 16 vCPUs (AMD EPYC).", "searches for saddles and their ends with a learned potential, and not DFT (129 atoms): 19 s on one shared H100.", "rev-vdW-DF2 force constants of an adsorbate by finite differences in our DFT code, 5 runs (129 atoms): 2,119 to 6,371 s each on 16 vCPUs (AMD EPYC, Intel Xeon)."]}